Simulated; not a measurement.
{"formula": "KMnF3", "space_group": "Pm-3m", "property": "the elastic constants, and the bulk, shear and Young's moduli", "method": {"name": "small strains, starting from the crystal as relaxed in r²SCAN+U (U = 1.7 eV on Mn)", "program": "our DFT code", "run_in": "r²SCAN+U", "as_run": ["Our DFT code strained the relaxed crystal, in r²SCAN+U."], "in_general": "The cell is strained slightly along each independent direction, its atoms are relaxed, and the elastic constants are read from the stresses, in the ground state's own method and magnetic order. The moduli are Hill's means for a dense polycrystal at 0 K. They say how a perfect crystal gives at first, and nothing of when it yields or breaks. Our DFT code, VASP or ABINIT gives the forces and stresses, and our own scripts fit the constants to them. Outside our DFT code they also relax the atoms, and they correct VASP's stress for its cutoff."}, "notes": ["Our DFT code strained the relaxed crystal, in r²SCAN+U."], "values": {"bulk_modulus_in_GPa": 69, "shear_modulus_in_GPa": 31, "Young's_modulus_in_GPa": 82}, "structure": {"cell": {"a": 4.197}, "sites": [["K", "1a", 0, 0, 0], ["Mn", "1b", 0.5, 0.5, 0.5], ["F", "3c", 0, 0.5, 0.5]], "relaxed_in": "r²SCAN+U (U = 1.7 eV on Mn)", "starting_structure": "a measured one from the Crystallography Open Database"}, "notes_on_the_results": {"notes": ["Elastic constants in GPa (atoms relaxed under strains of about 1%): C₁₁ = 128, C₁₂ = 39.6, C₄₄ = 25.0.", "A polycrystal, by Hill's mean: bulk modulus 69.2 GPa, shear modulus 31.5 GPa, Young's modulus 82.1 GPa, Poisson's ratio 0.30."]}, "run_times": {"this_calculation": ["Our DFT code, r²SCAN+U relaxation in a fixed cell for the elastic constants, 2 runs (10 atoms, 5×5×5 k-mesh, spin-polarised, 1 step): 4 to 8 s each on 16 vCPUs (AMD EPYC).", "Our DFT code, r²SCAN+U relaxation in a fixed cell for the elastic constants (10 atoms, 5×5×5 k-mesh, spin-polarised, 1 step): 5 s on 4 vCPUs (AMD EPYC).", "Together these used 3.5 vCPU-minutes."]}}